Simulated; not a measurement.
{"formula": "FeCoNiZn", "space_group": "F-43m", "property": "relaxed structure and formation energy", "method": {"name": "r²SCAN", "program": "dft", "known_error": "On magnetic metals in our tests, it missed measured formation enthalpies by 0.08 eV per atom and volumes by 2% on average. Its competing phases and elements may have used any of our builds. Put on one zero, their energies agreed within 0.13 meV per atom in nine of ten, but about one magnetic run in fifty ended in another state."}, "notes": ["A learned potential took the relaxation's first steps, and DFT finished it. No distortion of lower symmetry was looked for, except any that an order of spins or orbitals brings, so the crystal may be unstable against one.", "The hull is built from a list of measured and predicted phases of these elements, in the same method. Most of those were relaxed by a learned potential and then loosely by DFT, which in a few left the potential's cell as it was.", "In our tests the cohesive energies of 22 transition metals missed by 0.4 eV per atom on average, and a compound carries its elements' errors in proportion.", "The states at the Fermi level are averaged over about 0.1 eV.", "Our list of phases has no other structure of this formula, so none was compared.", "r²SCAN puts the magnetic metals Cr, Fe and Co too low in energy beside many of their compounds, so one that has been made can seem unstable, most of all where that element is among its competing phases. In our tests, the formation energies of CoSb, Co₂P, Zr₂Co, HfCo₂, FeGe, FeSi and Cr₃Si lay about 0.1 to 0.2 eV per atom above measured ones, but those of Pt's alloys with Cr or Fe (CrPt₃, FePt, FePt₃ and Fe₃Pt) lay about as far below.", "r²SCAN can give a metal moments that are too large, or that the real one lacks, and can choose the wrong order."], "structure": {"cell": {"a": 5.685}, "sites": [["Fe", "4a", 0, 0, 0], ["Co", "4c", 0.25, 0.25, 0.25], ["Ni", "4d", 0.75, 0.75, 0.75], ["Zn", "4b", 0.5, 0.5, 0.5]], "relaxed_in": "r²SCAN", "before_relaxation": {"source": "a calculated one from the Open Quantum Materials Database", "space_group": "F-43m", "cell": {"a": 5.714}, "sites": [["Fe", "4a", 0, 0, 0], ["Co", "4c", 0.25, 0.25, 0.25], ["Ni", "4d", 0.75, 0.75, 0.75], ["Zn", "4b", 0.5, 0.5, 0.5]]}}, "values": {"formation_energy_eV_per_atom": -0.158, "energy_above_hull_meV_per_atom": 78, "cohesive_energy_eV_per_atom": 4.04, "band_gap_eV": 0.0, "states_at_fermi_level_per_eV_per_atom": 0.19, "unenhanced_sommerfeld_coefficient_mJ_per_K2_per_mol_of_atoms": 0.45, "density_g_per_cm3": 8.64, "volume_Å3_per_atom": 11.48, "magnetic_order": "ferromagnetic", "kind_of_order_is_decided_in_this_method": true, "net_moment_μB_per_formula_unit": 5.02, "dimensions_of_bonding": 3, "is_polar": false, "nearest_neighbours_Å": {"Co–Zn": 2.46, "Fe–Co": 2.46, "Fe–Ni": 2.46}, "neighbours": {"Fe": "4 Co at 2.46 Å, 4 Ni at 2.46 Å and 6 Zn at 2.84 Å", "Co": "4 Fe at 2.46 Å, 4 Zn at 2.46 Å and 6 Ni at 2.84 Å", "Ni": "4 Fe at 2.46 Å, 4 Zn at 2.46 Å and 6 Co at 2.84 Å", "Zn": "4 Co at 2.46 Å, 4 Ni at 2.46 Å and 6 Fe at 2.84 Å"}, "lowest_mixture_of_other_formulas": [{"formula": "FeCo", "space_group": "Pm-3m", "share_of_atoms": 0.5, "formation_energy_eV_per_atom": -0.219, "structure_is_from": "the Materials Project"}, {"formula": "NiZn", "space_group": "P4/mmm", "share_of_atoms": 0.5, "formation_energy_eV_per_atom": -0.254, "structure_is_from": "the Materials Project"}], "energy_above_that_mixture_meV_per_atom": 78}, "notes_on_the_results": {"notes": ["The formation energy is relative to ferromagnetic bcc Fe, ferromagnetic fcc Co (lower in r²SCAN than its usual form), ferromagnetic fcc Ni and hcp Zn."]}, "run_times": {"relaxation_and_ground_state": ["The learned potential PET-OMat, first guess at the structure, which DFT may not use (4 atoms): 10 s on 4 vCPUs (AMD EPYC).", "r²SCAN single point, 13 runs: from 5 s (4 atoms, 9×9×9 k-mesh, spin-polarised, light settings) to 71 s (16 atoms, 6×6×6 k-mesh, spin-polarised, light settings) on 4 vCPUs, summing to 4.8 min.", "r²SCAN single point (16 atoms, 216 k-points, spin-polarised, light settings): 10 s on 16 vCPUs (AMD EPYC).", "r²SCAN relaxation (4 atoms, 9×9×9 k-mesh, spin-polarised, 4 steps): 12 s on 4 vCPUs (Intel Xeon).", "r²SCAN relaxation, 3 runs (spin-polarised): from 11 s (8 atoms, 500 k-points, 6 steps) to 17 s (4 atoms, 17×17×17 k-mesh, 4 steps) on 16 vCPUs, summing to 40 s.", "r²SCAN single point with band energies, 2 runs (4 atoms, 17×17×17 k-mesh, spin-polarised): 13 s (bands at 5 k-points) and 42 s (bands at 145 k-points) on 4 vCPUs.", "Together these used 38 vCPU-minutes."]}}